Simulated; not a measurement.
{"formula": "Ca3Ag2Ge4", "space_group": "C2/m", "property": "relaxed structure and formation energy", "method": {"name": "r²SCAN", "program": "dft", "known_error": "On alloys and other crystals with few anions or none in our tests, it missed measured formation enthalpies by 0.05 eV per atom and volumes by 1.5% on average. Its competing phases and elements may have used any of our builds. Put on one zero, their energies agreed within 0.13 meV per atom in nine of ten, but about one magnetic run in fifty ended in another state."}, "notes": ["A learned potential took the relaxation's first steps, and DFT finished it. No distortion of lower symmetry was looked for, except any that an order of spins or orbitals brings, so the crystal may be unstable against one.", "The hull is built from a list of measured and predicted phases of these elements, in the same method. Most of those were relaxed by a learned potential and then loosely by DFT, which in a few left the potential's cell as it was.", "In our tests the cohesive energies of 22 transition metals missed by 0.4 eV per atom on average, and a compound carries its elements' errors in proportion.", "The states at the Fermi level are averaged over about 0.1 eV.", "A label such as Ca1 counts that element's sites, in the structure's order.", "The formation energy is relative to fcc Ca, fcc Ag and diamond Ge.", "Our list of phases has no other structure of this formula, so none was compared."], "structure": {"cell": {"a": 11.012, "b": 4.367, "c": 8.619, "beta": 105.88}, "sites": [["Ca", "2a", 0, 0, 0], ["Ca", "4i", 0.3726, 0, 0.306], ["Ag", "4i", 0.321, 0, 0.6525], ["Ge", "4i", 0.0793, 0, 0.4194], ["Ge", "4i", 0.288, 0, 0.943]], "relaxed_in": "r²SCAN", "before_relaxation": {"source": "a calculated one from the Alexandria database", "space_group": "C2/m", "cell": {"a": 11.111, "b": 4.403, "c": 8.651, "beta": 105.96}, "sites": [["Ca", "2a", 0, 0, 0], ["Ca", "4i", 0.375, 0, 0.3044], ["Ag", "4i", 0.3155, 0, 0.6449], ["Ge", "4i", 0.0771, 0, 0.4147], ["Ge", "4i", 0.2889, 0, 0.9422]]}}, "values": {"formation_energy_eV_per_atom": -0.499, "energy_above_hull_meV_per_atom": 42, "cohesive_energy_eV_per_atom": 3.56, "band_gap_eV": 0.0, "states_at_fermi_level_per_eV_per_atom": 0.38, "unenhanced_sommerfeld_coefficient_mJ_per_K2_per_mol_of_atoms": 0.89, "density_g_per_cm3": 5.22, "volume_Å3_per_atom": 22.15, "magnetic_order": "none", "dimensions_of_bonding": 3, "is_polar": false, "nearest_neighbours_Å": {"Ge–Ge": 2.51, "Ag–Ge": 2.59, "Ca–Ge": 3.01}, "neighbours": {"Ca1": "8 Ge (4 at 3.14, 2 at 3.34 and 2 at 3.48 Å)", "Ca2": "7 Ge at 3.01 to 3.23 Å and 4 Ag (2 at 3.14, 1 at 3.19 and 1 at 3.29 Å) [1 more Ge at 3.62 Å]", "Ag": "4 Ge (2 at 2.59, 1 at 2.63 and 1 at 2.86 Å) and 4 Ca (2 at 3.14, 1 at 3.19 and 1 at 3.29 Å)", "Ge1": "1 Ge at 2.51 Å, 3 Ag (2 at 2.59 and 1 at 2.86 Å) and 5 Ca (2 at 3.11, 2 at 3.16 and 1 at 3.48 Å) [1 more Ca at 3.62 Å]", "Ge2": "2 Ge at 2.62 Å, 1 Ag at 2.63 Å and 6 Ca at 3.01 to 3.34 Å"}, "shortest_distances_of_other_pairs_Å": {"Ag–Ag": 3.45, "Ca–Ca": 3.73}, "lowest_mixture_of_other_formulas": [{"formula": "CaAgGe", "space_group": "Pnma", "share_of_atoms": 0.667, "formation_energy_eV_per_atom": -0.531, "structure_is_from": "the Materials Project"}, {"formula": "CaGe2", "space_group": "R-3m", "share_of_atoms": 0.333, "formation_energy_eV_per_atom": -0.56, "structure_is_from": "the Materials Project"}], "energy_above_that_mixture_meV_per_atom": 42}, "notes_on_the_results": {"notes": ["No moments survive from a start with parallel spins."]}, "run_times": {"relaxation_and_ground_state": ["The learned potential PET-MAD, first guess at the structure, which DFT may not use (9 atoms): 12 s on 4 vCPUs (AMD EPYC).", "r²SCAN single point, 2 runs (9 atoms): 14 s (192 k-points, light settings) and 15 s (60 k-points, spin-polarised) on 4 vCPUs (AMD EPYC).", "r²SCAN single point, 2 runs (9 atoms): 11 s (192 k-points, spin-polarised, light settings) and 12 s (480 k-points) on 16 vCPUs (AMD EPYC).", "r²SCAN relaxation (9 atoms, 200 k-points, 8 steps): 17 s on 16 vCPUs (AMD EPYC).", "r²SCAN single point with band energies (9 atoms, 240 k-points, bands at 346 k-points): 25 s on 16 vCPUs (AMD EPYC).", "Together these used 20 vCPU-minutes."]}}